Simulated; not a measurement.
{"formula": "Ca3PtCu3", "space_group": "C2/m", "property": "relaxed structure and formation energy", "method": {"name": "r²SCAN", "program": "our DFT code", "known_error": "On alloys and other crystals with few anions or none in our tests, it missed measured formation enthalpies by 0.05 eV per atom and volumes by 1.5% on average. Its competing phases and elements may have used any of our builds. Put on one zero, their energies agreed within 0.13 meV per atom in nine of ten, but about one magnetic run in fifty ended in another state."}, "notes": ["A learned potential took the relaxation's first steps, and DFT finished it. No distortion of lower symmetry was looked for, except any that an order of spins or orbitals brings, so the crystal may be unstable against one.", "The values with spin–orbit coupling rest on a further run, with no atom moved. All the others leave it out. In our tests on six compounds, our DFT code and VASP differed by 0.01 eV per atom on average in the coupling's effect on the formation energy.", "The hull is built from a list of measured and predicted phases of these elements, in the same method. Most of those were relaxed by a learned potential and then loosely by DFT, which in a few left the potential's cell as it was.", "In our tests the cohesive energies of 22 transition metals missed by 0.4 eV per atom on average, and a compound carries its elements' errors in proportion.", "The states at the Fermi level are averaged over about 0.1 eV.", "A label such as Ca1 counts that element's sites, in the structure's order.", "The formation energy is relative to fcc Ca, fcc Pt and fcc Cu.", "Our list of phases has no other structure of this formula, so none was compared."], "values": {"formation_energy_eV_per_atom": -0.338, "energy_above_hull_meV_per_atom": 88, "cohesive_energy_eV_per_atom": 3.71, "band_gap_eV": 0.0, "states_at_fermi_level_per_eV_per_atom": 0.32, "unenhanced_sommerfeld_coefficient_mJ_per_K2_per_mol_of_atoms": 0.77, "density_g_per_cm3": 5.56, "volume_Å3_per_atom": 21.58, "magnetic_order": "none", "formation_energy_with_spin_orbit_eV_per_atom": -0.325, "band_gap_with_spin_orbit_eV": 0.0, "states_at_fermi_level_with_spin_orbit_per_eV_per_atom": 0.33, "dimensions_of_bonding": 3, "is_polar": false, "nearest_neighbours_Å": {"Cu–Cu": 2.41, "Pt–Cu": 2.5, "Ca–Cu": 2.91}, "neighbours": {"Ca1": "7 Cu at 2.91 to 3.22 Å, 4 Pt (2 at 3.00, 1 at 3.05 and 1 at 3.23 Å) and 4 Ca (1 at 3.58, 1 at 3.61 and 2 at 3.72 Å)", "Ca2": "7 Cu at 2.97 to 3.13 Å and 6 Ca at 3.66 to 3.79 Å", "Ca3": "6 Cu at 2.99 to 3.22 Å, 2 Pt at 3.03 Å and 6 Ca at 3.61 to 3.79 Å", "Pt": "4 Cu (1 at 2.50, 2 at 2.55 and 1 at 2.87 Å) and 6 Ca at 3.00 to 3.23 Å", "Cu1": "1 Cu at 2.51 Å, 3 Pt (2 at 2.55 and 1 at 2.87 Å) and 6 Ca at 2.91 to 3.18 Å", "Cu2": "2 Cu at 2.41 and 2.42 Å (121° apart) and 7 Ca at 2.97 to 3.22 Å", "Cu3": "1 Cu at 2.41 Å, 1 Pt at 2.50 Å (Cu–Cu–Pt 119°) and 7 Ca at 2.99 to 3.22 Å"}, "shortest_distances_of_other_pairs_Å": {"Pt–Pt": 3.96}, "lowest_mixture_of_other_formulas": [{"formula": "CaCu5", "space_group": "P6/mmm", "share_of_atoms": 0.514, "formation_energy_eV_per_atom": -0.115, "structure_is_from": "the Materials Project"}, {"formula": "Ca7Pt3", "space_group": "Pnma", "share_of_atoms": 0.286, "formation_energy_eV_per_atom": -0.769, "structure_is_by_analogy": true}, {"formula": "Ca5Pt2", "space_group": "C2/c", "share_of_atoms": 0.2, "formation_energy_eV_per_atom": -0.738, "structure_is_from": "the Materials Project"}], "energy_above_that_mixture_meV_per_atom": 88}, "structure": {"cell": {"a": 10.333, "b": 4.253, "c": 14.61, "beta": 109.75}, "sites": [["Ca", "4i", 0.046, 0, 0.3925], ["Ca", "4i", 0.1069, 0, 0.9226], ["Ca", "4i", 0.2576, 0, 0.2402], ["Pt", "4i", 0.2528, 0, 0.615], ["Cu", "4i", 0.3711, 0, 0.4632], ["Cu", "4i", 0.406, 0, 0.9233], ["Cu", "4i", 0.4504, 0, 0.7718]], "relaxed_in": "r²SCAN", "before_relaxation": {"source": "a calculated one from the Alexandria database", "space_group": "C2/m", "cell": {"a": 10.391, "b": 4.281, "c": 14.693, "beta": 109.03}, "sites": [["Ca", "4i", 0.0434, 0, 0.3919], ["Ca", "4i", 0.107, 0, 0.9225], ["Ca", "4i", 0.2548, 0, 0.2398], ["Pt", "4i", 0.2554, 0, 0.6161], ["Cu", "4i", 0.3697, 0, 0.4633], ["Cu", "4i", 0.4042, 0, 0.9236], ["Cu", "4i", 0.4548, 0, 0.7717]]}}, "notes_on_the_results": {"notes": ["No lower state came from starting with parallel spins."]}, "run_times": {"relaxation_and_ground_state": ["The learned potential PET-MAD, first guess at the structure, which DFT may not use (14 atoms): 10 s on 4 vCPUs (AMD EPYC).", "Our DFT code, r²SCAN single point, 2 runs (14 atoms): 30 s (120 k-points, light settings) and 38 s (36 k-points, spin-polarised) on 4 vCPUs (Intel Xeon).", "Our DFT code, r²SCAN single point, 3 runs (14 atoms): from 16 s (120 k-points, spin-polarised, light settings) to 24 s (288 k-points) on 16 vCPUs (Intel Xeon), summing to 61 s.", "Our DFT code, r²SCAN relaxation (14 atoms, 144 k-points, 5 steps): 25 s on 16 vCPUs (Intel Xeon).", "Our DFT code, r²SCAN single point with band energies (14 atoms, 144 k-points, bands at 236 k-points): 39 s on 16 vCPUs (Intel Xeon).", "Our DFT code, r²SCAN single point with density of states (14 atoms, 98 k-points, 784-point k-mesh for the density of states): 25 s on 16 vCPUs (Intel Xeon).", "Our DFT code, r²SCAN+SOC single point with density of states (14 atoms, 98 k-points, 784-point k-mesh for the density of states): 2.6 min on 16 vCPUs (Intel Xeon).", "Together these used 86 vCPU-minutes."]}}